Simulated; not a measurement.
{"formula": "LiFe(HPO3)2", "space_group": "I-42d", "property": "a calculation that gave no result", "of": {"calculation": "magnetocrystalline anisotropy", "settings": {"functional": "r2SCAN", "self-consistent": false}}, "method": {"name": "magnetocrystalline anisotropy, for the crystal as relaxed in r²SCAN+U (U = 2.5 eV on Fe)", "program": "dft"}, "notes": ["The remaining notes are on the crystal's structure and ground state.", "In our tests on oxides, the gap in r²SCAN with a U missed measured ones by 0.5 eV on average, and was about as often too wide as too narrow.", "r²SCAN+U can choose the wrong magnetic order, or give one to a crystal that really has none."], "structure": {"cell": {"a": 10.606, "c": 9.981}, "sites": [["Li", "8d", 0.0619, 0.25, 0.125], ["Fe", "8d", 0.7823, 0.25, 0.125], ["H", "16e", 0.0682, 0.6195, 0.8382], ["P", "16e", 0.0534, 0.7499, 0.8486], ["O", "16e", 0.0725, 0.7121, 0.2541], ["O", "16e", 0.0777, 0.2158, 0.7999], ["O", "16e", 0.1563, 0.688, 0.4875]], "relaxed_in": "r²SCAN+U (U = 2.5 eV on Fe)", "starting_structure": "a measured one from the Crystallography Open Database"}, "ground_state": {"method": "r²SCAN+U", "program": "dft", "energy_above_hull_meV_per_atom": 43, "magnetic_order": "antiferromagnetic"}, "notes_on_the_results": {"notes": ["The anisotropy is not settled, since spin–orbit coupling cants the spins or mixes the levels too strongly for second variation to hold. Second variation gives K = −615.05 MJ/m³, which isn't given as a value. Spin–orbit coupling is added to the collinear state by second variation. In r²SCAN the spin moments within atomic spheres are Fe ±3.98, O1 ±0.07, O2 ±0.08, O3 ±0.07 μB. This calculation leaves out the U, so its moments and gap differ from the ground state's. Without spin–orbit coupling, and on a rough k-mesh, the gap is about 2.2 eV. The finest k-mesh has 216 points, with 297 empty bands and a smearing of 0.05 eV."]}, "run_times": {"this_calculation": ["r²SCAN single point with force-theorem magnetic anisotropy, 2 runs (48 atoms, 3×3×3 k-mesh, spin-polarised): 2.8 min and 12 min (6×6×6 k-mesh for the non-self-consistent bands) on 16 vCPUs (AMD EPYC).", "pymatgen, Ewald sums of magnetic dipoles: 1 s on 4 vCPUs (AMD EPYC).", "Together these used 3.8 vCPU-hours."]}}